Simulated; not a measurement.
{"film": "hydrogenated amorphous silicon, with 10% H", "guest": "Fe", "charge": "0", "method": "Plane-wave PAW DFT in our DFT code, at Γ, in fixed periodic cells with one added atom of the guest. Many starts were proposed by a learned potential, and r²SCAN found every structure here, with a cutoff of 330 eV, coarse grids and a held total spin. Energies are single points at those structures, with a free spin and the program's search for lower electronic states, in r²SCAN, r²SCAN+rVV10 and PBEsol at 570 eV, and in HSE06 and DD-PBE0 at 510 eV. (The cutoffs are smooth, and the program's warnings quote their upper ends, 10% higher.) Another method may prefer another site, spin or path than r²SCAN's. DD-PBE0 is PBE0 with 1/ε∞ of exact exchange, here 0.09. A full shell with a wide gap was tested for a magnetic state only in r²SCAN. There is no spin–orbit coupling, and no thermal or zero-point term. A cell's highest filled and lowest empty Kohn–Sham levels are given where they lie at the guest, shifted for its images, which can put them outside the gap.", "cells": "The film is modelled by 6 periodic cells, with no surface, which were chosen from 20 for a low energy, a wide gap and few dangling bonds. First learned NEP potentials quenched them from the melt at a median rate of about 20 K/ps and a chosen density, with springs against gas molecules, and the learned PET-MAD-S 1.6 annealed those. r²SCAN, in an earlier build of our DFT code, then aged each by keeping whichever of over 100 local disturbances lowered it, and r²SCAN+rVV10 relaxed it to zero stress. This record uses 3 of them.", "check_against_measurements": "This has only loose comparisons, with trap-limited diffusion in amorphous silicon without hydrogen. r²SCAN's barriers of Cu⁺, Ag⁺ and Li⁺ are 9%, 27% and 41% under those, and neutral Au's is 29% over. In the method's main check, which it missed, singly charged ions' barriers in SiO₂ and As₂Se₃ were about a quarter too low.", "known_errors": "Cells' barriers scatter by a median 21% of their mean. A missed chain leaves a barrier too high, and a missed site too low. Searched twice as hard from another seed, 11 barriers under 2.8 eV moved by a mean of 7% (37% at worst). Higher ones are usually too high: 11 moved by a mean of 12% (39% at worst), mostly downwards. The RPA, at r²SCAN's structures, differed from 113 full shells' barriers by a mean of 4%, and VASP's r²SCAN from 14 barriers by 1%. In cells four times as large, 9 barriers at charge +1 moved by a mean of 1.4%, and 3 other saddles weren't found again. Real films have rarer and deeper traps, and other defects, than a few small cells do.", "film_alone": {"atoms_in_a_cell": {"H": 12, "Si": 108}, "density_g_per_cm3": 2.16, "r²SCAN_permittivity_at_Γ_as_a_median_of_three_cells": {"static": 11.52, "optical": 11.04}, "gap_at_Γ_eV": {"r²SCAN": 1.27, "r²SCAN+rVV10": 1.26, "PBEsol": 1.04, "HSE06": 1.65, "DD-PBE0": 1.51}}, "definitions": "A cell's barrier is the highest top on the lowest chain of hops found that takes the guest from its lowest site to a site at least 10 Å away, and counts from the lowest site. The search, in r²SCAN, pulled the guest from the low sites in many directions, ran elastic bands between some of them, converged the saddles that mattered, and relaxed to both sides of each. The other methods were run only at the first site and r²SCAN's one or two highest tops, so they can miss their own highest. It's that atom's own barrier, with no field and no other defect. The charge is the whole cell's, and the barrier has no correction for its images. The film's strain energy is that of its atoms as they stand, with the guest taken away, over the untouched film. Its lasting change compares the last site with the first, each emptied and relaxed. Two of the film's atoms count as bonded up to 0.33 Å over their covalent radii's sum, unless both are Si, Ge, B or P and they share two or more N, O or C neighbours. A bond is listed as broken or made only if their distance also changes by over 0.5 Å, and a metal's contacts with metals, Si or Ge aren't listed.", "this_charge's_mean_energy_over_the_stablest_at_mid-gap_eV": {"r²SCAN": 0.0, "HSE06": 0.0}, "methods_spread_percent_of_r²SCAN's": 1, "methods_agree_on_the_cells'_order": true, "by_cell": {"cell 1": {"search": "110 pulls and 13 bands met 78 sites and 2 converged saddles, in 7,743 force calls, of which the last 4,490 gained little or nothing.", "r²SCAN": {"lowest_site": {"film's_bonds_changed": "none", "neighbours_Å": "Si 2.31, Si 2.32, Si 2.37, Si 2.46, Si 2.48, Si 2.71, Si 2.80", "cell's_moment_μB": 2.0, "guest's_Hirshfeld_moment_μB": 2.06, "highest_filled_level": {"over_the_film's_valence_edge_eV": 0.23, "share_on_the_guest": 0.29}, "film's_strain_energy_eV": 0.69, "atoms_within_3.6_Å_of_the_guest_xyz": "Si -0.07 1.12 2.02; Si -0.33 -1.36 1.85; Si 1.58 -1.35 -1.15; Si -2.32 -0.82 0.05; Si -1.07 -1.31 -1.80; Si -0.56 2.64 0.27; Si 0.54 2.14 -1.72; Si -0.67 0.55 -3.23"}, "highest_top": {"distance_from_the_lowest_site_Å": 4.4, "film's_bonds_changed_since_then": "none", "neighbours_Å": "Si 2.28, Si 2.33, Si 2.33, Si 2.40, Si 2.63, Si 2.74", "cell's_moment_μB": 2.0, "guest's_Hirshfeld_moment_μB": 2.03, "highest_filled_level": {"over_the_film's_valence_edge_eV": 0.41, "share_on_the_guest": 0.51}, "film's_strain_energy_eV": 0.65, "atoms_within_3.6_Å_of_the_guest_xyz": "Si 0.71 -1.10 -1.86; Si -1.83 0.86 1.15; Si 0.32 0.20 2.30; Si 0.36 1.66 -1.70; Si 2.39 0.34 1.06; Si -2.43 -1.27 0.01; Si 2.64 -1.37 -0.54; Si -1.49 -1.80 -2.05; Si -0.06 -2.06 2.82"}, "hops": [{"top_eV": 1.58, "neighbours_at_the_top_Å": "Si 2.28, Si 2.33, Si 2.33, Si 2.40, Si 2.63, Si 2.74", "next_site_eV": 0.41, "neighbours_there_Å": "Si 2.27, Si 2.30, Si 2.33, Si 2.50, Si 2.51, Si 2.74, Si 2.79, Si 2.85", "guest_moves_Å": 5.7, "film's_largest_move_Å": 0.4, "lesser_sites_passed": 4}, {"top_eV": 1.08, "top_is": "the highest point of a pull or a band, as no saddle converged", "neighbours_at_the_top_Å": "Si 2.21, Si 2.27, Si 2.38, Si 2.48, Si 2.59, Si 2.79", "next_site_eV": 0.9, "neighbours_there_Å": "Si 2.28, Si 2.29, Si 2.38, Si 2.39, Si 2.52, Si 2.90", "guest_moves_Å": 1.7, "film's_largest_move_Å": 0.4}, {"top_eV": 1.14, "top_is": "the highest point of a pull or a band, as no saddle converged", "neighbours_at_the_top_Å": "Si 2.22, Si 2.23, Si 2.38, Si 2.46, Si 2.77, Si 2.93", "next_site_eV": 0.82, "neighbours_there_Å": "Si 2.23, Si 2.24, Si 2.27, Si 2.39, Si 2.71, Si 2.73", "guest_moves_Å": 1.3, "film's_largest_move_Å": 0.5}, {"top_eV": 1.09, "top_is": "the highest point of a pull or a band, as no saddle converged", "neighbours_at_the_top_Å": "Si 2.19, Si 2.19, Si 2.26, Si 2.29, Si 2.36", "next_site_eV": 0.88, "neighbours_there_Å": "Si 2.17, Si 2.17, Si 2.22, Si 2.37, Si 2.53, Si 2.59", "guest_moves_Å": 1.6, "film's_largest_move_Å": 0.5}, {"top_eV": 1.42, "neighbours_at_the_top_Å": "Si 2.21, Si 2.23, Si 2.25, Si 2.46, Si 2.56, Si 2.60, Si 2.64, Si 2.77", "next_site_eV": 0.44, "neighbours_there_Å": "Si 2.35, Si 2.40, Si 2.42, Si 2.45, Si 2.54, Si 2.59, Si 2.70", "guest_moves_Å": 2.4, "film's_largest_move_Å": 0.5, "lesser_sites_passed": 1}], "film's_bonds_changed_at_the_end": "none", "lasting_change_in_the_film_eV": 0.0}}, "cell 2": {"search": "86 pulls and 9 bands met 72 sites and 1 converged saddles, in 6,242 force calls, of which the last 4,164 gained little or nothing.", "r²SCAN": {"lowest_site": {"film's_bonds_changed": "none", "neighbours_Å": "H 1.69, Si 2.29, Si 2.31, Si 2.42, Si 2.56, Si 2.67, Si 2.82", "cell's_moment_μB": 2.0, "guest's_Hirshfeld_moment_μB": 1.86, "film's_strain_energy_eV": 0.49, "atoms_within_3.6_Å_of_the_guest_xyz": "H -0.60 1.37 0.80; Si 1.76 0.54 -1.36; Si -1.33 -1.84 -0.40; Si -0.67 1.68 -1.62; Si 0.26 1.17 2.14; Si 0.81 -2.27 0.86; Si -2.39 0.14 -1.18; Si 1.85 -0.53 2.07"}, "highest_top": {"distance_from_the_lowest_site_Å": 8.7, "film's_bonds_changed_since_then": "none", "neighbours_Å": "Si 2.30, Si 2.30, Si 2.30, Si 2.39, Si 2.50, Si 2.78, Si 2.97", "cell's_moment_μB": 2.0, "guest's_Hirshfeld_moment_μB": 1.89, "highest_filled_level": {"over_the_film's_valence_edge_eV": 0.49, "share_on_the_guest": 0.53}, "film's_strain_energy_eV": 0.22, "atoms_within_3.6_Å_of_the_guest_xyz": "Si 0.88 -0.35 2.09; Si -1.28 -0.90 -1.69; Si 2.30 -0.10 0.04; Si 1.08 -1.59 -1.44; Si -2.15 1.14 -0.59; Si -0.55 1.56 2.24; Si -1.38 -1.31 2.28; Si -0.86 2.90 0.40; Si -2.65 0.55 1.60; Si 2.27 2.06 -1.03"}, "hops": [{"top_eV": 0.88, "top_is": "the highest point of a pull or a band, as no saddle converged", "neighbours_at_the_top_Å": "Si 2.25, Si 2.29, Si 2.40, Si 2.53, Si 2.62", "next_site_eV": 0.36, "neighbours_there_Å": "Si 2.23, Si 2.37, Si 2.37, Si 2.49, Si 2.64, Si 2.80", "guest_moves_Å": 2.4, "film's_largest_move_Å": 0.4}, {"top_eV": 0.94, "top_is": "the highest point of a pull or a band, as no saddle converged", "neighbours_at_the_top_Å": "Si 2.27, Si 2.34, Si 2.42, Si 2.45, Si 2.69, Si 2.91, Si 2.96", "next_site_eV": 0.37, "neighbours_there_Å": "Si 2.20, Si 2.28, Si 2.31, Si 2.35, Si 2.43, Si 2.48", "guest_moves_Å": 2.6, "film's_largest_move_Å": 0.3}, {"top_eV": 0.7, "top_is": "the highest point of a pull or a band, as no saddle converged", "neighbours_at_the_top_Å": "Si 2.21, Si 2.28, Si 2.28, Si 2.29, Si 2.34, Si 2.91", "next_site_eV": 0.39, "neighbours_there_Å": "Si 2.28, Si 2.40, Si 2.43, Si 2.43, Si 2.44, Si 2.88", "guest_moves_Å": 2.3, "film's_largest_move_Å": 0.3}, {"top_eV": 1.35, "neighbours_at_the_top_Å": "Si 2.30, Si 2.30, Si 2.30, Si 2.39, Si 2.50, Si 2.78, Si 2.97", "next_site_eV": 0.65, "neighbours_there_Å": "Si 2.33, Si 2.41, Si 2.44, Si 2.46, Si 2.48, Si 2.53, Si 2.65, Si 2.96", "guest_moves_Å": 4.1, "film's_largest_move_Å": 0.3, "lesser_sites_passed": 3}], "film's_bonds_changed_at_the_end": "none", "lasting_change_in_the_film_eV": 0.0}}, "cell 3": {"search": "603 pulls and 25 bands met 255 sites and 3 converged saddles, in 33,282 force calls, of which the last 7,655 gained little or nothing. It had gone on from a lower site that was found after it first ended.", "r²SCAN": {"lowest_site": {"film's_bonds_changed": {"broken": {"Si–H": 1, "Si–Si": 5}, "made": {"Si–H": 1, "Si–Si": 4}}, "neighbours_Å": "Si 2.25, Si 2.45, Si 2.59, Si 2.62, Si 2.68, Si 2.76", "cell's_moment_μB": 2.0, "guest's_Hirshfeld_moment_μB": 2.46, "film's_strain_energy_eV": -0.22, "atoms_within_3.6_Å_of_the_guest_xyz": "Si 0.21 1.73 1.43; Si 2.25 -0.88 0.41; Si -0.36 -0.50 2.52; Si -2.23 -0.02 -1.37; H 0.02 -2.47 -1.03; Si 0.68 2.43 -0.90; Si 1.35 -1.91 -1.48; H -0.43 3.42 -0.77; Si 1.26 -0.43 -3.28"}, "highest_top": {"distance_from_the_lowest_site_Å": 8.8, "film's_bonds_changed_since_then": {"broken": {"Si–Si": 1}, "made": {"Si–Si": 1}}, "neighbours_Å": "Si 2.29, Si 2.31, Si 2.34, Si 2.45, Si 2.66, Si 2.91, Si 2.92", "cell's_moment_μB": 2.0, "guest's_Hirshfeld_moment_μB": 2.58, "lowest_empty_level": {"over_the_film's_valence_edge_eV": 0.75, "share_on_the_guest": 0.51}, "film's_strain_energy_eV": 0.02, "atoms_within_3.6_Å_of_the_guest_xyz": "Si 0.24 -2.28 -0.13; Si -1.38 1.85 -0.05; Si 1.47 -0.72 1.67; Si 0.84 1.99 -1.17; Si 2.39 1.11 0.39; Si -2.47 0.36 -1.50; Si -1.35 -1.69 -1.96; Si -1.66 1.16 2.26; Si 1.76 0.50 -2.76; Si 0.20 0.25 3.34"}, "hops": [{"top_eV": 0.72, "top_is": "the highest point of a pull or a band, as no saddle converged", "neighbours_at_the_top_Å": "Si 2.34, Si 2.36, Si 2.53, Si 2.54, Si 2.68, Si 2.77, Si 2.94", "next_site_eV": 0.35, "neighbours_there_Å": "Si 2.34, Si 2.46, Si 2.46, Si 2.60, Si 2.83, Si 2.90, Si 2.90", "guest_moves_Å": 1.9, "film's_largest_move_Å": 1.1, "lesser_sites_passed": 1}, {"top_eV": 1.34, "top_is": "the highest point of a pull or a band, as no saddle converged", "neighbours_at_the_top_Å": "Si 2.28, Si 2.34, Si 2.35, Si 2.38, Si 2.70", "next_site_eV": 1.07, "neighbours_there_Å": "Si 2.38, Si 2.41, Si 2.42, Si 2.43, Si 2.45, Si 2.72", "guest_moves_Å": 3.4, "film's_largest_move_Å": 0.3, "lesser_sites_passed": 1}, {"top_eV": 1.57, "top_is": "the highest point of a pull or a band, as no saddle converged", "neighbours_at_the_top_Å": "Si 2.31, Si 2.36, Si 2.56, Si 2.59, Si 2.63", "next_site_eV": 0.56, "neighbours_there_Å": "Si 2.32, Si 2.40, Si 2.40, Si 2.47, Si 2.50, Si 2.52, Si 2.54", "guest_moves_Å": 4.1, "film's_largest_move_Å": 0.4, "lesser_sites_passed": 2}, {"top_eV": 1.29, "top_is": "the highest point of a pull or a band, as no saddle converged", "neighbours_at_the_top_Å": "Si 2.19, Si 2.34, Si 2.35, Si 2.39, Si 2.45, Si 2.54, Si 2.71", "next_site_eV": 1.12, "neighbours_there_Å": "Si 2.28, Si 2.36, Si 2.40, Si 2.43, Si 2.46, Si 2.46, Si 2.61", "guest_moves_Å": 2.6, "film's_largest_move_Å": 0.4}, {"top_is": "the highest point of a pull or a band, as no saddle converged", "neighbours_at_the_top_Å": "Si 2.29, Si 2.31, Si 2.34, Si 2.45, Si 2.66, Si 2.91, Si 2.92", "next_site_eV": 1.08, "neighbours_there_Å": "Si 2.22, Si 2.29, Si 2.45, Si 2.45, Si 2.53, Si 2.60, Si 2.66", "guest_moves_Å": 2.0, "film's_largest_move_Å": 0.3, "lesser_sites_passed": 1}, {"top_eV": 1.49, "top_is": "the highest point of a pull or a band, as no saddle converged", "neighbours_at_the_top_Å": "Si 2.23, Si 2.25, Si 2.34, Si 2.35, Si 2.47, Si 2.56", "next_site_eV": 1.36, "neighbours_there_Å": "H 1.84, Si 2.33, Si 2.35, Si 2.38, Si 2.39, Si 2.42, Si 2.77", "guest_moves_Å": 1.5, "film's_largest_move_Å": 0.4}], "film's_bonds_changed_at_the_end": {"broken": {"Si–Si": 1}, "made": {"Si–Si": 1}}, "lasting_change_in_the_film_eV": 0.39}}}, "doubts": ["Some of these results are doubtful; see the notes after them."], "notes_on_the_results": {"doubts": ["At the highest top in cell 1, the program questions the state or energy in HSE06 and DD-PBE0 (changed_orbitals).", "At the highest top in cell 3, in HSE06, much of the spin lies in the film, away from the guest.", "The highest top in cell 3 is the highest point of a pull or a band, as no saddle converged, so it's rough, and more often too high than too low."]}, "run_times": ["further relaxations at one charge, in r²SCAN at the searches' cutoff, in our DFT code, 3 runs (121 atoms): 301 to 331 s each on one H100.", "a stretch of the search for hops, in r²SCAN at the searches' cutoff, in our DFT code, 5 runs (121 atoms): 1,845 to 4,032 s each on one H100.", "bands that could complete a lower chain, in r²SCAN at the searches' cutoff, in our DFT code, 3 runs (121 atoms): 86 to 105 s each on one H100.", "single points in r²SCAN, with the search for lower states, in our DFT code, 11 runs (120 to 121 atoms): 122 to 1,439 s each on 8 vCPUs (AMD EPYC 9755).", "single points in r²SCAN, then r²SCAN+rVV10, then PBEsol, with the search for lower states, in our DFT code, 8 runs (121 atoms): 326 to 513 s each on 8 vCPUs (AMD EPYC 9755).", "single points in HSE06, then DD-PBE0, with the search for lower states, in our DFT code, 8 runs (121 atoms): 34 to 51 s each on one H100.", "relaxations of the film with the guest taken out, in r²SCAN at the searches' cutoff, in our DFT code, 4 runs (120 atoms): 766 to 2,178 s each on 4 vCPUs (AMD EPYC 9755)."]}